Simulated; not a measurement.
{"formula": "PdAu3Zn8", "space_group": "P1", "property": "relaxed structure and formation energy", "method": {"name": "r²SCAN", "program": "dft", "known_error": "On alloys and other crystals with few anions or none in our tests, it missed measured formation enthalpies by 0.05 eV per atom and volumes by 1.5% on average. Its competing phases and elements may have used any of our builds. Put on one zero, their energies agreed within 0.13 meV per atom in nine of ten, but about one magnetic run in fifty ended in another state."}, "notes": ["A learned potential took the relaxation's first steps, and DFT finished it. No distortion of lower symmetry was looked for, except any that an order of spins or orbitals brings, so the crystal may be unstable against one.", "The values with spin–orbit coupling rest on a further run, with no atom moved. All the others leave it out.", "The hull is built from a list of measured and predicted phases of these elements, in the same method. Most of those were relaxed by a learned potential and then loosely by DFT, which in a few left the potential's cell as it was.", "In our tests the cohesive energies of 22 transition metals missed by 0.4 eV per atom on average, and a compound carries its elements' errors in proportion.", "The states at the Fermi level are averaged over about 0.1 eV.", "A label such as Au1 counts that element's sites, in the structure's order.", "The formation energy is relative to fcc Pd (ferromagnetic in r²SCAN, unlike the real metal; the moments lower that metal by about 10 meV per Pd atom), fcc Au and hcp Zn.", "Our list of phases has no other structure of this formula, so none was compared."], "values": {"formation_energy_eV_per_atom": -0.181, "energy_above_hull_meV_per_atom": 82, "cohesive_energy_eV_per_atom": 2.36, "band_gap_eV": 0.0, "states_at_fermi_level_per_eV_per_atom": 0.25, "unenhanced_sommerfeld_coefficient_mJ_per_K2_per_mol_of_atoms": 0.6, "density_g_per_cm3": 10.55, "volume_Å3_per_atom": 16.01, "magnetic_order": "none", "formation_energy_with_spin_orbit_eV_per_atom": -0.189, "band_gap_with_spin_orbit_eV": 0.0, "states_at_fermi_level_with_spin_orbit_per_eV_per_atom": 0.26, "dimensions_of_bonding": 3, "is_polar": true, "nearest_neighbours_Å": {"Pd–Zn": 2.52, "Au–Zn": 2.55, "Zn–Zn": 2.57}, "neighbours": {"Pd": "8 Zn at 2.52 to 2.97 Å and 4 Au at 2.73 to 2.99 Å", "Au1": "7 Zn at 2.55 to 2.75 Å, 2 Pd at 2.73 and 2.74 Å and 2 Au at 3.08 and 3.19 Å", "Au2 and Au3": "9 Zn at 2.56 to 2.97 Å, 1 Pd at 2.96 to 2.99 Å and 1 Au at 3.08 to 3.19 Å", "Zn1 and Zn5": "3 Au at 2.56 to 2.74 Å, 7 Zn at 2.58 to 3.18 Å and 1 Pd at 2.52 to 2.63 Å", "Zn2": "5 Zn (3 at 2.57 to 2.62 and 2 at 2.98 to 3.22 Å), 4 Au at 2.59 to 2.97 Å and 1 Pd at 2.70 Å", "Zn3": "1 Pd at 2.55 Å, 2 Au at 2.58 and 2.69 Å and 8 Zn at 2.62 to 3.28 Å", "Zn4": "3 Au (1 at 2.55, 1 at 2.56 and 1 at 2.67 Å), 8 Zn at 2.68 to 3.22 Å and 1 Pd at 2.97 Å", "Zn6 and Zn7": "7 Zn at 2.57 to 3.28 Å, 3 Au at 2.67 to 2.81 Å and 1 Pd at 2.67 to 2.85 Å", "Zn8": "1 Pd at 2.58 Å, 5 Zn at 2.59 to 2.93 Å and 4 Au (1 at 2.65, 1 at 2.75 and 2 at 2.94 Å)"}, "lowest_mixture_of_other_formulas": [{"formula": "Au2Zn3", "space_group": "Cmcm", "share_of_atoms": 0.556, "formation_energy_eV_per_atom": -0.211, "structure_is_from": "Alexandria"}, {"formula": "PdZn3", "space_group": "I4/mmm", "share_of_atoms": 0.333, "formation_energy_eV_per_atom": -0.376, "structure_is_from": "the Materials Project"}, {"formula": "AuZn3", "space_group": "Pm-3n", "share_of_atoms": 0.111, "formation_energy_eV_per_atom": -0.18, "structure_is_from": "the Materials Project"}], "energy_above_that_mixture_meV_per_atom": 82}, "structure": {"cell": {"a": 5.455, "b": 6.378, "c": 6.834, "alpha": 110.38, "beta": 106.8, "gamma": 106.82}, "sites": [["Pd", "1a", 0, 0, 0], ["Au", "1a", 0.472, 0.9602, 0.9621], ["Au", "1a", 0.5137, 0.4824, 0.2185], ["Au", "1a", 0.7905, 0.25, 0.7446], ["Zn", "1a", 0.193, 0.7026, 0.1074], ["Zn", "1a", 0.2243, 0.1576, 0.7455], ["Zn", "1a", 0.3603, 0.2083, 0.4221], ["Zn", "1a", 0.4695, 0.7642, 0.566], ["Zn", "1a", 0.6265, 0.5928, 0.9066], ["Zn", "1a", 0.8146, 0.9839, 0.3455], ["Zn", "1a", 0.9396, 0.6251, 0.6272], ["Zn", "1a", 0.9633, 0.394, 0.2386]], "relaxed_in": "r²SCAN", "before_relaxation": {"source": "a calculated one from the Alexandria database", "space_group": "P1", "cell": {"a": 5.506, "b": 6.427, "c": 6.847, "alpha": 109.84, "beta": 105.73, "gamma": 106.16}, "sites": [["Pd", "1a", 0, 0, 0], ["Au", "1a", 0.4874, 0.9817, 0.9792], ["Au", "1a", 0.5148, 0.4853, 0.222], ["Au", "1a", 0.7834, 0.2488, 0.7418], ["Zn", "1a", 0.1783, 0.6792, 0.077], ["Zn", "1a", 0.2264, 0.1667, 0.7464], ["Zn", "1a", 0.3637, 0.1802, 0.4043], ["Zn", "1a", 0.4479, 0.7741, 0.5603], ["Zn", "1a", 0.616, 0.596, 0.8947], ["Zn", "1a", 0.8214, 0.9693, 0.3469], ["Zn", "1a", 0.9433, 0.6407, 0.627], ["Zn", "1a", 0.9724, 0.3957, 0.2472]]}}, "notes_on_the_results": {"notes": ["No lower state came from starting with parallel spins."]}, "run_times": {"relaxation_and_ground_state": ["The learned potential PET-MAD, first guess at the structure, which DFT may not use (12 atoms): 19 s on 4 vCPUs (Intel Xeon).", "r²SCAN single point (12 atoms, 48 k-points, spin-polarised): 24 s on 4 vCPUs (Intel Xeon).", "r²SCAN single point, 4 runs (12 atoms): from 20 s (200 k-points, light settings) to 59 s (504 k-points) on 16 vCPUs (Intel Xeon), summing to 2.3 min.", "r²SCAN relaxation, 2 runs (12 atoms): 43 s (210 k-points, 6 steps) and 61 s (504 k-points, 5 steps) on 16 vCPUs (Intel Xeon).", "r²SCAN single point with band energies (12 atoms, 252 k-points, bands at 643 k-points): 74 s on 16 vCPUs (Intel Xeon).", "r²SCAN single point with density of states (12 atoms, 120 k-points, 960-point k-mesh for the density of states): 49 s on 16 vCPUs (Intel Xeon).", "r²SCAN+SOC single point with density of states (12 atoms, 120 k-points, 960-point k-mesh for the density of states): 2.8 min on 16 vCPUs (Intel Xeon).", "Together these used 2.4 vCPU-hours."]}}